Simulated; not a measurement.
{"formula": "TlAuI3", "space_group": "C2/m", "property": "band gap", "method": {"name": "HSE06, without phonons or spin–orbit coupling, but for the values that name the coupling", "program": "dft", "known_error": "In our tests on 27 semiconductors to which it gave under 1 eV, HSE06 missed the measured gap by 0.2 eV on average."}, "notes": ["HSE06's band edges were sought on its k-mesh, at points where the ground state's bands lie at or near their edges, and where its own levels pointed to a narrower gap. So a place that symmetry doesn't fix is usually taken from those bands, and is only rough.", "The change that spin–orbit coupling makes to the gap is from HSE06 made self-consistent with it.", "In our tests on five halides of Tl or Pb, HSE06's gap with the coupling was 0.4 to 1.0 eV narrower than the measured one.", "Coordinates of k are in the reciprocal axes of the conventional cell."], "structure": {"cell": {"a": 12.472, "b": 7.799, "c": 8.568, "beta": 115.45}, "sites": [["Tl", "4i", 0.2013, 0, 0.7054], ["Au", "2a", 0, 0, 0], ["Au", "2d", 0, 0.5, 0.5], ["I", "4i", 0.2306, 0, 0.1245], ["I", "8j", 0.0525, 0.2603, 0.3207]], "relaxed_in": "r²SCAN+rVV10", "starting_structure": "a calculated one from the Alexandria database"}, "values": {"band_gap_eV": 0.97, "gap_type": "indirect, but nearly direct", "valence_top_at": "near k = (0.5, 0, −0.5)", "conduction_bottom_at": "zone-boundary point k = (0.5, 0.5, 0)", "least_direct_gap_eV": 1.0, "least_direct_gap_at": "near k = (0, 0.53, 0)", "band_gap_with_spin_orbit_eV": 0.89, "gap_type_with_spin_orbit": "indirect", "least_direct_gap_with_spin_orbit_eV": 0.98}, "ground_state": {"method": "r²SCAN+rVV10", "program": "dft", "energy_above_hull_meV_per_atom": 13, "band_gap_eV": 0.69, "band_gap_with_spin_orbit_eV": 0.62, "magnetic_order": "none"}, "notes_on_the_results": {"notes": ["The coupling changes the ground state's gap by at most a third, and on average narrows its direct gaps by under a third of the least one, so the bands are taken not to be inverted by it.", "The remaining notes are on the crystal's structure and ground state.", "The crystal lies 13 meV per atom above another structure of this formula, one built by analogy with a form of KAuI₃, in space group P2_1/c."]}, "run_times": {"this_property": ["HSE06 single point with band energies, 3 runs (10 atoms): from 30 s (12 k-points, bands at 8 k-points) to 52 s (48 k-points, bands at 7 k-points) on 16 vCPUs, summing to 1.9 min.", "HSE06+SOC single point with band energies (10 atoms, 3×3×3 k-mesh, bands at 4 k-points): 2.9 min on 32 vCPUs (Intel Xeon).", "Together these used 2.0 vCPU-hours."]}}